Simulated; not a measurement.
{"formula": "MnAg7", "space_group": "Fm-3m", "property": "relaxed structure and formation energy", "method": {"name": "r²SCAN", "program": "dft", "known_error": "On magnetic metals in our tests, it missed measured formation enthalpies by 0.08 eV per atom and volumes by 2% on average. Its competing phases and elements may have used any of our builds. Put on one zero, their energies agreed within 0.13 meV per atom in nine of ten, but about one magnetic run in fifty ended in another state."}, "notes": ["A learned potential took the relaxation's first steps, and DFT finished it. No distortion of lower symmetry was looked for, except any that an order of spins or orbitals brings, so the crystal may be unstable against one.", "The hull is built from a list of measured and predicted phases of these elements, in the same method. Most of those were relaxed by a learned potential and then loosely by DFT, which in a few left the potential's cell as it was.", "In our tests the cohesive energies of 22 transition metals missed by 0.4 eV per atom on average, and a compound carries its elements' errors in proportion.", "The states at the Fermi level are averaged over about 0.1 eV.", "A label such as Ag1 counts that element's sites, in the structure's order.", "The formation energy is relative to antiferromagnetic δ-Mn (lower in r²SCAN than its usual form) and fcc Ag.", "Our list of phases has no other structure of this formula, so none was compared.", "r²SCAN can give a metal moments that are too large, or that the real one lacks, and can choose the wrong order."], "caution": "Some of these results are doubtful; see the notes after them.", "values": {"formation_energy_eV_per_atom": 0.036, "energy_above_hull_meV_per_atom": 42, "cohesive_energy_eV_per_atom": 2.88, "band_gap_eV": 0.0, "states_at_fermi_level_per_eV_per_atom": 0.33, "unenhanced_sommerfeld_coefficient_mJ_per_K2_per_mol_of_atoms": 0.79, "density_g_per_cm3": 9.79, "volume_Å3_per_atom": 17.17, "magnetic_order": "antiferromagnetic", "kind_of_order_is_decided_in_this_method": true, "net_moment_μB_per_formula_unit": 0.0, "dimensions_of_bonding": 3, "is_polar": false, "nearest_neighbours_Å": {"Ag–Ag": 2.9, "Mn–Ag": 2.9}, "neighbours": {"Mn": "12 Ag at 2.90 Å [cuboctahedron]", "Ag1": "12 Ag at 2.90 Å [cuboctahedron]", "Ag2": "2 Mn at 2.90 Å and 10 Ag at 2.90 Å [cuboctahedron]"}, "lowest_mixture_of_other_formulas": [{"formula": "Ag", "share_of_atoms": 0.812}, {"formula": "Mn2Ag", "space_group": "I4/mmm", "share_of_atoms": 0.188, "formation_energy_eV_per_atom": -0.03, "structure_is_from": "our own calculations"}], "energy_above_that_mixture_meV_per_atom": 42}, "structure": {"cell": {"a": 8.191}, "sites": [["Mn", "4a", 0, 0, 0], ["Ag", "4b", 0.5, 0.5, 0.5], ["Ag", "24d", 0, 0.25, 0.25]], "relaxed_in": "r²SCAN", "before_relaxation": {"source": "a calculated one from the Alexandria database", "space_group": "Fm-3m", "cell": {"a": 8.27}, "sites": [["Mn", "4a", 0, 0, 0], ["Ag", "4b", 0.5, 0.5, 0.5], ["Ag", "24d", 0, 0.25, 0.25]]}}, "notes_on_the_results": {"notes": ["In its magnetic order, a distortion strains the crystal by up to 0.4%, which is averaged out in the structure that is given."]}, "run_times": {"relaxation_and_ground_state": ["The learned potential PET-OMat, first guess at the structure, which DFT may not use (8 atoms): 7 s on 4 vCPUs (AMD EPYC).", "r²SCAN single point, 7 runs (spin-polarised): from 10 s (8 atoms, 6×6×6 k-mesh, light settings) to 39 s (16 atoms, 108 k-points, light settings) on 4 vCPUs (Intel Xeon), summing to 3.1 min.", "r²SCAN single point (16 atoms, 360 k-points, spin-polarised): 30 s on 16 vCPUs (Intel Xeon).", "r²SCAN relaxation, 2 runs (spin-polarised): 4 s (8 atoms, 7×7×7 k-mesh, 5 steps) and 39 s (16 atoms, 360 k-points, 4 steps) on 16 vCPUs.", "r²SCAN single point (16 atoms, 360 k-points, spin-polarised): 3.4 min on 16 vCPUs (Intel Xeon).", "r²SCAN relaxation (16 atoms, 360 k-points, spin-polarised, 5 steps): 14 min on 16 vCPUs (Intel Xeon).", "r²SCAN single point with band energies (16 atoms, 360 k-points, bands at 97 k-points, spin-polarised): 18 s on 16 vCPUs (AMD EPYC).", "Together these used 5.2 vCPU-hours."]}}